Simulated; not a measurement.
{"formula": "CdIn2SiAs4", "space_group": "I-42m", "property": "lattice thermal conductivity", "of": {"temperature_K": 600}, "method": {"name": "the phonons' Boltzmann equation with three-phonon, four-phonon and isotope scattering, and wave-like tunnelling between branches, on forces from r²SCAN+rVV10", "program": "The DFT code, phono3py 4.13 and FourPhonon 1.3, with our own scripts for the force constants", "known_error": "In our test of r²SCAN near 300 K on 44 crystals that are bonded in three dimensions, it lay typically 13% above single crystals' measured values and 50% above polycrystals', and one in ten was off by a factor of 2."}, "notes": ["The crystal is taken as perfectly ordered, and any mixing of its elements on one kind of site, as in a solid solution, would usually lower the conductivity, and greatly if their masses differ widely.", "The conductivity is a mean over directions, for the perfect lattice as it is at 0 K, whether or not that survives to this temperature.", "The force constants were fitted to the forces in 140 randomly displaced supercells, with Born charges found by perturbation theory with r²SCAN.", "The strongest bonds set the cubic forces' share, which says little of a loosely held atom.", "The carriers' medians are weighted by the heat that each mode carries, and that of the free path needn't be the product of the other two. These medians follow whichever modes still carry the heat, so more scattering can raise them.", "Branches are counted from the lowest at each wavevector.", "The phonons' mesh has 1,210 wavevectors, and a listed mode's share of the heat is that of all its equivalent wavevectors together. The modes nearest Γ also stand for the longer waves that the mesh misses, so their shares, and those of the lowest frequencies, depend on the mesh. The four-phonon rates are sampled at random, so the lifetime and share of a mode that is scattered mostly that way can be far off.", "Tunnelling between branches is in the conductivity, and is left out of the shares of the heat and of the medians.", "The grains' walls are taken to scatter every phonon. The values by axis within one grain have the bulk crystal's tunnelling.", "Wavevectors q are in the reciprocal axes of the conventional cell."], "caution": "The crystal's structure or ground state is in some doubt; see the notes after the results.", "values": {"conductivity_W_per_m_K": 3.8, "conductivity_by_axis_W_per_m_K": {"a": 3.9, "b": 3.9, "c": 3.5}, "isotopically_pure_conductivity_W_per_m_K": 3.8, "conductivity_in_100_nm_grains_W_per_m_K": 2.0, "conductivity_by_axis_within_one_100_nm_grain_W_per_m_K": {"a": 2.1, "b": 2.1, "c": 1.8}, "frequency_below_which_heat_is_carried_in_100_nm_grains_cm-1": {"50%": 43, "90%": 106}, "percent_of_heat_by_the_lowest_three_branches_in_100_nm_grains": 60, "lattice_thermal_diffusivity_mm2_per_s": 2.4, "isochoric_heat_capacity_MJ_per_m3_K": 1.57, "heat_carriers": {"median_free_path_nm": 94, "median_speed_km_per_s": 2.2, "median_lifetime_ps": 35, "percent_of_heat_capacity_that_carries_half_the_heat": 0.43}, "frequency_below_which_heat_is_carried_cm-1": {"50%": 31, "90%": 81}, "percent_of_heat_by_frequency_cm-1": {"0 to 20": 18, "20 to 40": 48, "40 to 60": 16, "60 to 80": 7, "80 to 100": 4, "100 to 120": 2, "over 120": 4}, "percent_of_heat_by_branch": {"1": 31, "2": 25, "3": 22, "4": 2, "5": 5, "6": 5, "7 to 24": 12}, "modes_that_carry_the_most_heat": [{"branch": 3, "at": "q = (1/11, 0, 0)", "equivalent_wavevectors": 4, "frequency_cm-1": 21, "speed_km_per_s": 4.2, "lifetime_ps": 140, "percent_of_heat": 7.4}, {"branch": 1, "at": "q = (1/11, 0, 1/5)", "equivalent_wavevectors": 8, "frequency_cm-1": 14, "speed_km_per_s": 1.8, "lifetime_ps": 210, "percent_of_heat": 4.0}, {"branch": 2, "at": "q = (1/11, 0, 0)", "equivalent_wavevectors": 4, "frequency_cm-1": 14, "speed_km_per_s": 2.6, "lifetime_ps": 170, "percent_of_heat": 3.7}, {"branch": 3, "at": "q = (1/11, 0, 1/5)", "equivalent_wavevectors": 8, "frequency_cm-1": 34, "speed_km_per_s": 4.2, "lifetime_ps": 34, "percent_of_heat": 3.5}, {"branch": 3, "at": "q = (0, 0, 1/5)", "equivalent_wavevectors": 2, "frequency_cm-1": 23, "speed_km_per_s": 3.9, "lifetime_ps": 120, "percent_of_heat": 3.3}, {"branch": 1, "at": "q = (1/11, 0, 0)", "equivalent_wavevectors": 4, "frequency_cm-1": 13, "speed_km_per_s": 2.6, "lifetime_ps": 160, "percent_of_heat": 3.2}, {"branch": 2, "at": "q = (1/11, 0, 1/5)", "equivalent_wavevectors": 8, "frequency_cm-1": 21, "speed_km_per_s": 2.6, "lifetime_ps": 65, "percent_of_heat": 2.6}, {"branch": 1, "at": "q = (2/11, 1/11, 1/5)", "equivalent_wavevectors": 16, "frequency_cm-1": 26, "speed_km_per_s": 2.2, "lifetime_ps": 52, "percent_of_heat": 2.2}], "heat_capacity_weighted_anharmonic_linewidth_percent_of_frequency": 2.3, "cubic_forces_at_classical_thermal_displacements_percent_of_harmonic": 25, "four_phonon_percent_of_heat_carrying_phonons_scattering": 24, "tunnelling_percent_of_conductivity": 3}, "structure": {"cell": {"a": 5.989, "c": 11.529}, "sites": [["Cd", "2a", 0, 0, 0], ["In", "4d", 0, 0.5, 0.25], ["Si", "2b", 0, 0, 0.5], ["As", "8i", 0.2292, 0.2292, 0.3838]], "relaxed_in": "r²SCAN+rVV10", "starting_structure": "a calculated one from the Alexandria database"}, "ground_state": {"method": "r²SCAN+rVV10", "program": "dft", "energy_above_hull_meV_per_atom": 4, "magnetic_order": "none"}, "notes_on_the_results": {"notes": ["The conductivity would be 36% higher without four-phonon scattering, and 1% lower in the relaxation-time approximation.", "Our own correction for the longest sound waves, which phono3py's mesh samples poorly, gives 16% of the conductivity.", "Tunnelling isn't calculated again for the mean values without four-phonon scattering, with one isotope of each element and in grains, but is held at 0.12 W/(m K).", "By the fitted force constants, the lowest optical mode at Γ is 49 cm⁻¹, moving the atoms mostly perpendicular to c, with 39% of its kinetic energy on Cd, 32% on As and 29% on In; and the lowest mode of the waves that double the cell, at q = (1/2, 1/2, 0), is 42 cm⁻¹, with 35% of its kinetic energy on As, 35% on In and 30% on Cd.", "A separate calculation of its harmonic spectrum, by frozen waves, found no imaginary mode at its own wavevectors.", "The remaining notes are on the crystal's structure and ground state.", "At its size, the gap in r²SCAN+rVV10 is typically 20 to 40% too narrow, by our tests, and can be under half the real one."]}, "run_times": {"this_property": ["Drawing of randomly displaced supercells: 1 s on 4 vCPUs (AMD EPYC).", "r²SCAN+rVV10 single point, 116 runs: from 8 s (32 atoms, 9 k-points) to 30 s (40 atoms, 12 k-points) on 16 vCPUs (AMD EPYC), summing to 28 min.", "r²SCAN+rVV10 single point, 28 runs (24 atoms): from 18 s (9 k-points) to 29 s (12 k-points) on 4 vCPUs (AMD EPYC), summing to 11 min.", "r²SCAN DFPT permittivity and Born charges with their ground state (8 atoms, 200 k-points, further k-points of its own for the field's response): 36 s on 16 vCPUs (AMD EPYC).", "phono3py and FourPhonon, phonon Boltzmann transport with three-phonon scattering and randomly sampled four-phonon processes, after a fit of force constants to given forces (8 atoms, 1,210 three-phonon q-points): 2.4 min on 16 vCPUs (Intel Xeon).", "Together these used 9.1 vCPU-hours."]}}